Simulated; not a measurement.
{"formula": "BaCa(CO3)2", "space_group": "P2_1/m", "property": "spin–orbit splittings at the band edges", "method": {"name": "r²SCAN with spin–orbit coupling", "program": "dft", "known_error": "In our tests on 11 semiconductors with no atom heavier than tellurium, r²SCAN's split-off energies were typically 5% under the measured ones (in Carrier and Wei, arXiv:cond-mat/0403409), while its gaps are usually too narrow, and its spin splittings have had only one test against measurement (Sakano et al., arXiv:1205.3005)."}, "notes": ["The bands, and so the gap, were made self-consistent with spin–orbit coupling, with no atom moved.", "The crystal has an inversion, which with time reversal keeps every level twofold, so no band's spins are split.", "Coordinates of k are in the reciprocal axes of the conventional cell.", "The remaining notes are on the crystal's structure and ground state.", "The gap in r²SCAN is typically 20 to 30% too narrow, by our tests."], "structure": {"cell": {"a": 6.54, "b": 5.248, "c": 8.093, "beta": 106.2}, "sites": [["Ba", "2e", 0.2102, 0.25, 0.3518], ["Ca", "2e", 0.3038, 0.25, 0.8767], ["C", "2e", 0.7478, 0.25, 0.399], ["C", "2e", 0.7531, 0.25, 0.8854], ["O", "2e", 0.64, 0.25, 0.5086], ["O", "2e", 0.9374, 0.25, 0.8638], ["O", "4f", 0.1923, 0.5382, 0.6538], ["O", "4f", 0.3475, 0.5393, 0.1064]], "relaxed_in": "r²SCAN", "starting_structure": "a measured one from the Crystallography Open Database"}, "values": {"r²SCAN_gap_without_the_coupling_eV": 5.4, "r²SCAN_gap_with_the_coupling_eV": 5.4, "valence_top_at": "zone-boundary point k = (0.5, 0, 0)", "conduction_bottom_at": "zone-boundary point k = (0.5, 0, −0.5)", "valence_spin_splitting_meV": 0, "valence_spin_splitting_coefficient_α_eV_Å": 0, "conduction_spin_splitting_meV": 0, "conduction_spin_splitting_coefficient_α_eV_Å": 0}, "ground_state": {"method": "r²SCAN", "program": "dft", "energy_above_hull_meV_per_atom": 0, "magnetic_order": "none"}, "notes_on_the_results": {"notes": ["Without the coupling, neither edge is a threefold level that lies clear of the other bands, so no split-off energy is given."]}, "run_times": {"this_property": ["r²SCAN+SOC single point with band energies (20 atoms, 36 k-points, with a search for the band edges): 5.7 min on 16 vCPUs (Intel Xeon)."]}}